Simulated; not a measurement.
{"formula": "W2B", "space_group": "I4/mcm", "property": "orbital make-up of the electronic states", "method": {"name": "r²SCAN, with Löwdin's projections of the states", "program": "our DFT code", "known_error": "In our tests on 61 crystals, our DFT code and VASP agreed within 0.05 eV on a centre and 1 point on a share nine times in ten, but another choice of orbitals often changes a share by 10 to 60% of itself, and typically moves a centre by 0.1 eV, or by 0.3 for an early metal's d and 0.7 for a metal's p."}, "notes": ["Our DFT code projects the states on free atoms' orbitals, made orthogonal by Löwdin's method, and our own script averages over energy, so counts and shares are approximate.", "A shell's centre is the mean energy of the middle 80% of its filled states, over all its element's atoms, and its marks are the means around their 10% and 90% points. Its count includes its share of the bonds, so a formally empty shell has one too.", "Energies are from the Fermi level, and states are counted down to −17 eV. A shell may have gaps between its marks, so its centre is a mean and needn't be a level. Weight in a distant band can pull a mark far out, and the centre too.", "Densities of states are of both spins, and are converged to about 5%, except beside narrow peaks and in dips. Those at the Fermi level are averaged over about 0.1 eV, so beside a steep edge they take in its tail.", "The rest of the states lies in shells that aren't named, such as most elements' outer s, or in no orbital, as between the atoms. Most metals' empty p shells aren't projected on, so their neighbours' counts and shares take in part of that weight.", "These states are calculated without spin–orbit coupling, which would split W 5d."], "values": {"filled_shells": {"W 5d": {"electrons_per_atom": 4.9, "centre_eV": -3.61, "lower_mark_eV": -7.0, "upper_mark_eV": -0.9}, "B 2p": {"electrons_per_atom": 2.6, "centre_eV": -4.92, "lower_mark_eV": -8.4, "upper_mark_eV": -2.6}}, "states_at_the_fermi_level_per_eV_per_atom": 0.54, "mean_states_per_eV_per_atom_in_ranges_from_the_fermi_level": {"−1.5 to 0 eV": 0.41, "−0.3 to 0 eV": 0.51, "0 to 0.3 eV": 0.54, "0 to 1.5 eV": 0.48}, "shares_at_the_fermi_level_percent": {"W 5d": 89, "B 2p": 5, "the rest": 5}, "states_at_the_fermi_level_per_eV_per_atom_of_its_element": {"W 5d": 0.72, "B 2p": 0.083}}, "structure": {"cell": {"a": 5.561, "c": 4.758}, "sites": [["W", "8h", 0.1699, 0.6699, 0], ["B", "4a", 0, 0, 0.25]], "relaxed_in": "r²SCAN", "starting_structure": "a measured one from the Crystallography Open Database"}, "ground_state": {"method": "r²SCAN", "program": "our DFT code", "energy_above_hull_meV_per_atom": 0, "magnetic_order": "none"}, "notes_on_the_results": {"notes": ["Within 1.5 eV of the Fermi level the density of states, per eV and atom and averaged over about 0.1 eV, is highest (0.54) at the Fermi level. Within 1.5 eV of the Fermi level it is lowest (0.24) at −0.85 eV."]}, "run_times": {"this_property": ["Our DFT code, r²SCAN single point with density of states (6 atoms, 10×10×10 k-mesh, 18×18×18 k-mesh for the density of states): 5 s on 16 vCPUs (AMD EPYC)."]}}